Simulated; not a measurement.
{"step": "CH2CHN(CH2)CH2* → CH2CHNCH2* + CH2*", "face": "Ni₂Al₃(10-11)", "about": "Part of a network of reactions for the thermal atomic layer deposition of Ni2Al3 on itself. The slab was cut from the crystal at rev-vdW-DF2's lattice (a = 4.023, c = 4.895 Å), and is 8.5 Å thick, with its lowest 56% of atoms held and Al outermost. In rev-vdW-DF2 it had the lowest surface energy of 27 endings of 9 low-index faces that aren't polar, each in its smallest cell, at chemical potentials midway between those of the film's equilibria with its two neighbouring solids. In rev-vdW-DF2's tests of this slab with Cl, CO and an adatom, a finer k-mesh than the energies' moved an energy of adsorption by up to 0.01 eV (0.9%), a wider cell (where the site was the same) by 0.01 eV (0.9%), and more held layers by 0.04 eV (2.9%), where the percentages are of those energies' mean size.", "method": "Plane-wave PAW DFT in our DFT code. rev-vdW-DF2 made the structures and vibrations, from starts that learned potentials proposed, and r²SCAN+rVV10, optB88-vdW and RPBE are single points on those structures. optB88-vdW is close kin to rev-vdW-DF2, so their agreement shows little, and RPBE has no dispersion, so it binds large fragments too weakly. A star marks what is adsorbed. Each fragment is alone in its cell on a clean face, where a film that grows is crowded and rough. Energies are electronic, with no zero-point energy unless they say so. The slab is Al60Ni30, with its lowest 50 atoms held, in a cell of 1.21 nm² by 25 Å, with a dipole correction. Its k-mesh is 2×2 shifted for structures and 3×3 for energies, which are extrapolated from a Gaussian smearing of 0.2 eV. Each energy had a search for lower electronic states. rev-vdW-DF2's also tested for a magnet, and the other methods have spin only where it found one. Wavenumbers are with the slab held still, so by the reduced mass the stretch of a bond to one of its atoms is too low, by up to about half where that atom is much the lighter. Reactants and products are each at their lowest found, and apart, from runs that aren't among those timed here. Atoms count as bonded within 1.22 times the sum of their covalent radii plus 0.1 Å, and hollows of different stacking aren't told apart.", "search": "The learned potential PET-MAD began 18 scans and 40 guesses with the bonds half made, and refined the lowest, which it also tried at 24 other places. Another learned potential climbed from 32 copies of the lowest tops. DFT tried 3 of the lowest paths, and a lower one may exist. Moves between sites and conformers are taken to be faster than the step. One calculator jumped between all these structures, which is the likely cause of any warning on its trajectory's energy.", "known_errors": ["Against 15 barriers of small molecules on Ru, Rh, Ir and NiAl, derived from measurements (three are those of functionals that match molecular beams, one of them RPBE), the mean absolute error was 0.41 eV (46% of the mean size) in rev-vdW-DF2, 0.50 (55%) in r²SCAN+rVV10, 0.35 (39%) in optB88-vdW and 0.16 (18%) in RPBE. On average rev-vdW-DF2 put the 7 from the gas 0.56 eV (77%) too low, the 5 splittings on the surface 0.29 eV (31%) too low and the 3 recombinations 0.28 eV (22%) too high. In rev-vdW-DF2, 29 differences between them of over 0.2 eV (0.87 on average) were 58% off, and 86% had the right sign. So rev-vdW-DF2 missed our pass mark (0.2 eV and 25%, with differences under 50% off and 85% right in sign). RPBE met it. Trends between faces are barely tested. No measured case had a halogen, a precursor or a large ligand, or was on Mo or a silicide.", "A random 162 steps were searched again on PET-MAD alone, about three times as hard and from another seed. In rev-vdW-DF2 its top was over 0.1 eV lower (about 14% of a typical barrier) in 24, and that much higher in 11. Only 10 of the lower ones were converged saddles that lead to the products, and those were at most 0.5 eV lower.", "As a test of the program alone, VASP made r²SCAN+rVV10 single points on the same structures for 1099 steps of smaller fragments without spin. Its barriers differed from our DFT code's by a mean 0.004 eV (0.6% of their mean size), and by at most 0.03."], "outcome": "The top is a saddle that was converged on DFT's forces, with a negative curvature along its mode. DFT relaxations from its two sides gave the structures before and after it. Those could stop at 0.05 eV/Å, so either may be a shelf and no true minimum.", "top_above_the_reactants_eV": {"rev-vdW-DF2": 1.62, "r²SCAN+rVV10": 1.75, "optB88-vdW": 1.54, "RPBE": 1.54, "range": "0.21 eV, 13% of their mean size (0.21 eV without RPBE)"}, "reaction_energy_eV": {"rev-vdW-DF2": -0.9, "r²SCAN+rVV10": -0.94, "optB88-vdW": -0.99, "RPBE": -1.06, "range": "0.16 eV, 16% of their mean size (0.09 eV without RPBE)", "signs": "agree"}, "rates": {"about": "By transition-state theory, at kT/h over the highest in free energy of the top and the two sides, with no tunnelling, diffusion or count of equivalent paths. Where two fragments meet, a constant is per site, and is to be multiplied by both coverages. The adsorbate's atoms vibrate harmonically on a rigid slab, with imaginary modes and those under 50 cm⁻¹ raised to that, which understates the entropy of what is loosely bound.", "°C": [200, 300, 400], "forward": {"rev-vdW-DF2_zero_point_change_to_the_top_eV": -0.15, "rev-vdW-DF2_prefactor_over_the_top_at_300_°C_per_s": "2.9e+13", "log10_rate_constant_per_s": {"rev-vdW-DF2": [-2.3, 0.6, 2.6], "r²SCAN+rVV10": [-3.7, -0.6, 1.6], "optB88-vdW": [-1.5, 1.2, 3.1], "RPBE": [-1.5, 1.2, 3.1], "range": [2.2, 1.8, 1.5], "range_without_RPBE": [2.2, 1.8, 1.5]}}, "backward": {"rev-vdW-DF2_zero_point_change_to_the_top_eV": -0.03, "rev-vdW-DF2_prefactor_over_the_top_at_300_°C_per_s": "1.4e+13", "log10_rate_constant_per_s": {"rev-vdW-DF2": [-13.4, -8.8, -5.5], "r²SCAN+rVV10": [-15.3, -10.3, -6.8], "optB88-vdW": [-13.6, -8.9, -5.6], "RPBE": [-14.3, -9.5, -6.1], "range": [1.9, 1.5, 1.3], "range_without_RPBE": [1.9, 1.5, 1.3]}}}, "in_rev-vdW-DF2": {"apart": {"CH2CHN(CH2)CH2*": "C to 1 Al (×3)", "CH2*": "C to 2 Al", "CH2CHNCH2*": "C to 1 Al (×2); N to 1 Al"}, "along_the_path": {"before": {"eV_against_the_top_on_the_structures_mesh": -1.61, "parting_N6–C10_Å": 1.47, "bonded": "C to 1 Al (×3)"}, "top": {"eV_against_the_top_on_the_structures_mesh": 0.0, "parting_N6–C10_Å": 2.25, "bonded": "C to 1 Al (×3)"}, "after": {"eV_against_the_top_on_the_structures_mesh": -1.4, "parting_N6–C10_Å": 3.11, "bonded": "C to 1 Al (×2); N to 1 Al; C to 2 Al"}}, "at_the_top": {"bonds_to_the_slab_Å": {"C1–Al(s)": [2.08], "C7–Al(s)": [2.07], "C10–Al(s)": [1.95]}, "own_bonds_Å": {"C1–C4": 1.47, "C4–N6": 1.29, "N6–C7": 1.43}, "bader_charge_e": -2.0, "bader_charges_e": {"C1": -0.57, "C4": 0.58, "N6": -1.07, "C7": -0.24, "C10": -0.77}, "work_function_eV": {"clean": 3.87, "with_it": 3.97}, "largest_move_of_a_slab_atom_Å": 0.37, "wavenumbers_cm-1": "387i 98 107 124 214 227 344 368 414 530 552 561 581 631 666 704 831 840 916 948 992 1064 1120 1174 1313 1337 1389 1412 1548 2887 2949 2961 2970 2975 3018 3087", "structure_Å": "C1 0.00 0.00 2.31; H2 -0.75 -0.75 2.60; H3 -0.28 0.99 2.70; C4 1.37 -0.37 2.67; H5 2.08 0.45 2.91; N6 1.87 -1.56 2.66; C7 1.06 -2.68 2.29; H8 0.08 -2.66 2.81; H9 1.57 -3.61 2.56; C10 4.00 -1.67 1.93; H11 4.34 -2.50 2.57; H12 4.14 -0.70 2.41; Al(s) -0.02 0.09 0.24; Al(s) 0.66 -2.79 0.25; Al(s) 3.46 -1.93 0.08"}}, "run_times": ["a search for a fragment's poses with the learned potential PET-MAD (102 atoms): 640 s on 16 vCPUs (AMD EPYC).", "a search for a step's saddles with the learned potential PET-MAD (102 atoms): 1,358 s on 16 vCPUs (Intel Xeon).", "rev-vdW-DF2 search for a saddle and its ends in our DFT code, with the learned potential PET-MAD choosing the steps (102 atoms): 976 s on 16 vCPUs (AMD EPYC).", "rev-vdW-DF2 relaxation of a slab in our DFT code (90 atoms): 31 s on 16 vCPUs (AMD EPYC).", "rev-vdW-DF2 single point on a slab in our DFT code, with a search for lower electronic states, 3 runs (90 to 102 atoms): 43 to 650 s each on 16 vCPUs (Intel Xeon).", "r²SCAN+rVV10 single point on a slab in our DFT code, with a search for lower electronic states, 2 runs (90 to 102 atoms): 135 to 276 s each on 16 vCPUs (AMD EPYC, Intel Xeon).", "optB88-vdW single point on a slab in our DFT code, with a search for lower electronic states, 2 runs (90 to 102 atoms): 32 to 186 s each on 16 vCPUs (AMD EPYC, Intel Xeon).", "RPBE single point on a slab in our DFT code, with a search for lower electronic states, 2 runs (90 to 102 atoms): 24 to 42 s each on 16 vCPUs (AMD EPYC).", "searches for saddles and their ends with a learned potential, and not DFT (102 atoms): 17 s on one shared H100.", "rev-vdW-DF2 force constants of an adsorbate by finite differences in our DFT code, 2 runs (102 atoms): 549 to 802 s each on 16 vCPUs (AMD EPYC, Intel Xeon)."]}